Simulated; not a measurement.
{"formula": "Ba4CuSb3O12", "space_group": "Im-3m", "property": "magnetic ground state among collinear orders", "method": {"name": "r²SCAN", "program": "dft", "known_error": "On oxides and halides that come out as metals without a U in our tests, it told rightly whether a magnet has a net moment or is an antiferromagnet in 25 of 44, and gave moments to 32 of 38 that have no magnetic order. Its competing phases and elements may have used one too. Put on one zero, their energies agreed within 0.13 meV per atom in nine of ten, but about one magnetic run in fifty ended in another state."}, "notes": ["The moments are spins alone, and a site's is that within a sphere whose radius is about 0.4 of its atom's shortest bond.", "The values leave out spin–orbit coupling.", "r²SCAN binds monovalent Cu in oxides too weakly against divalent Cu and the metal, by about 0.1 eV for each Cu atom in our test against measurement. So it makes Cu₂O unstable against CuO and Cu, though the real one is stable.", "This is the lowest state found from two collinear starts.", "Without a U, r²SCAN can turn an insulating oxide or halide with moments into a metal.", "r²SCAN can give a metal moments that are too large, or that the real one lacks, and can choose the wrong order."], "caution": "Some of these results are doubtful; see the notes after them.", "structure": {"cell": {"a": 8.258}, "sites": [["Ba", "8c", 0.25, 0.25, 0.25], ["Cu", "2a", 0, 0, 0], ["Sb", "6b", 0, 0.5, 0.5], ["O", "12d", 0.25, 0, 0.5], ["O", "12e", 0.2659, 0, 0]], "relaxed_in": "r²SCAN", "starting_structure": "a calculated one from the Alexandria database"}, "values": {"magnetic_order": "ferromagnetic", "kind_of_order_is_decided_in_this_method": false, "net_moment_μB_per_formula_unit": 0.08, "magnetisation_T": 0.003, "site_moments_μB": {"Cu": 0.1}, "spin_polarisation_at_fermi_level_percent": -86}, "ground_state": {"method": "r²SCAN", "program": "dft", "energy_above_hull_meV_per_atom": 2}, "notes_on_the_results": {"notes": ["The polarisation is averaged over about 0.1 eV, and is negative since it favours the minority spin.", "The magnetic order is undecided, since no order with opposed spins was tried. The values are for parallel spins.", "Spin–orbit coupling takes the ground state's density of states at the Fermi level from 0.11 to 0.05 per eV per atom."]}}